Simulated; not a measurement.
{"fragment": "NH2", "formula": "H2N", "covered_by": "(CH3)3CN*, 3 in the cell, or 1.7 a nm²", "face": "Mo(110)", "about": "Part of a network of reactions for the thermal atomic layer deposition of Mo on itself. The slab was cut from the crystal at rev-vdW-DF2's lattice (a = 3.149 Å), and is 6.7 Å thick, with its lowest 50% of atoms held. In rev-vdW-DF2's tests of this slab with Cl, CO and an adatom, a finer k-mesh than the energies' moved an energy of adsorption by up to 0.03 eV (1.5%), a wider cell (where the site was the same) by 0.02 eV (0.8%), and more held layers by 0.02 eV (0.9%), where the percentages are of those energies' mean size. ", "method": "Plane-wave PAW DFT in our DFT code. rev-vdW-DF2 made the structures and vibrations, from starts that learned potentials proposed, and r²SCAN+rVV10, optB88-vdW and RPBE are single points on those structures. optB88-vdW is close kin to rev-vdW-DF2, so their agreement shows little. RPBE has no dispersion, so it binds large fragments too weakly, to the slab and to each other. A star marks what is adsorbed. Energies are electronic, with no zero-point energy unless they say so. PET-MAD ran with D3 dispersion. The slab is Mo100, with its lowest 50 atoms held, in a cell of 1.75 nm² by 25 Å, with a dipole correction. Its k-mesh is 2×2 shifted for structures and 3×3 for energies, which are extrapolated from a Gaussian smearing of 0.2 eV. Each energy had a search for lower electronic states. rev-vdW-DF2's also tested for a magnet, and the other methods have spin only where it found one. In a bond or a structure the slab's atoms are marked (s) and the layer's (l), and z is from the slab's highest atom under the layer alone. Atoms count as bonded within 1.22 times the sum of their covalent radii plus 0.1 Å, and hollows of different stacking aren't told apart. Wavenumbers are with the slab held still, so by the reduced mass the stretch of a bond to one of its atoms is too low, by up to about half where that atom is much the lighter. The layer is held still too, so the stretch of a heavy atom's bond to one of its light atoms can be several times too low. The layer's copies are spectators, and whatever the equation names is added to them. Every structure has that same count, which stay whole on the slab but are arranged anew, and its energy is taken against the layer alone, as its own search arranged it, which needn't be the lowest way. What is added can squeeze the spectators into the rest of a small cell, which can cost more than on a wide face at this coverage. Only a metal atom that is added, bare or in a complex, may bond to spectators, and not if one of its ligands is their like. Any other bond to one counts as another species, and so as another step. Whether such a layer would form, or last at a process's temperature, isn't tested here.", "the_layer_alone_in_rev-vdW-DF2": {"copies_by_their_bonds": {"N to 3 Mo": 3}}, "known_errors": ["Against 9 binding energies of H, O and small molecules on Ru, Rh and Ir, derived from measurements, the mean absolute error was 0.33 eV (29% of the mean size) in rev-vdW-DF2, 0.49 (43%) in r²SCAN+rVV10, 0.33 (29%) in optB88-vdW and 0.29 (25%) in RPBE. In rev-vdW-DF2, all of them were too strong. RPBE's error is mostly that of NH₃ and two alkanes, which it binds too weakly or not at all. In rev-vdW-DF2, 7 differences between them of over 0.2 eV (0.61 on average) were 25% off, and 100% had the right sign. So rev-vdW-DF2 missed our pass mark (0.2 eV and 25%, with differences under 50% off and 85% right in sign). Trends between faces are barely tested. No measured case had a halogen, a precursor or a large ligand, or was on Mo or a compound.", "That check is of clean faces. Among spectators only two values were checked, water's binding among O on Ru and CO's barrier to burning among O on Rh (with 0.44 of a layer, against the measured 0.5), and the mean absolute error was 0.18 eV (20% of the mean size) in rev-vdW-DF2, 0.33 (37%) in r²SCAN+rVV10, 0.18 (21%) in optB88-vdW and 0.27 (30%) in RPBE. These are too few for a pass.", "A lower arrangement may exist. A fragment that is no step's reactant has seldom had such a start.", "Of 161 random states and tops on covered faces, a search twice as long from another seed found one lower by over 0.1 eV for 29 (18%), by 1.12 eV at most, and only a higher one for 25. It found one for 1 of the 2 that had none.", "In 14 random cases with no spin in the narrower cells, VASP's r²SCAN+rVV10 gave the saddles' heights over their two ends within 0.008 eV of this program's on average (1.0% of their mean size), and 0.04 eV at worst."], "search": "The learned potential PET-MAD relaxed 56 starts, and then 32 changes to the lowest. Some were set aside, as a spectator broke up (4 starts). Another learned potential relaxed the lowest again. DFT relaxed 4 of the proposed structures.", "reaction": "NH3(g) → NH2* + 0.5 H2(g)", "its_energy_eV": {"covered": {"rev-vdW-DF2": -1.25, "r²SCAN+rVV10": -1.32, "optB88-vdW": -1.28, "RPBE": -0.74, "range": "0.58 eV, 51% of their mean size (0.07 eV without RPBE)", "signs": "agree"}, "clean": {"rev-vdW-DF2": -1.24, "r²SCAN+rVV10": -1.3, "optB88-vdW": -1.27, "RPBE": -0.73}}, "rise_from_the_clean_face_eV": {"rev-vdW-DF2": -0.01, "r²SCAN+rVV10": -0.01, "optB88-vdW": -0.01, "RPBE": -0.01, "range": "0.00 eV, of values near zero (0.00 eV without RPBE)", "signs": "too near zero to tell"}, "in_rev-vdW-DF2": {"bonded": "N to 2 Mo", "bonded_on_the_clean_face": "N to 2 Mo", "bonds_to_the_slab_Å": {"N1–Mo(s)": [2.17, 2.18]}, "own_bonds_Å": {"N1–H2": 1.02, "N1–H3": 1.02}, "bader_charge_e": -0.52, "bader_charges_e": {"N1": -1.21, "H2": 0.34, "H3": 0.34}, "work_function_eV": {"the_layer_alone": 3.92, "with_it": 3.79}, "wavenumbers_cm-1": "147 295 465 602 634 675 1486 3317 3397", "to_the_nearest_spectators_Å": ["N1–H(l) 3.49", "H2–H(l) 3.98", "H3–H(l) 4.37"], "structure_Å": "N1 0.00 0.00 1.72; H2 -0.05 0.83 2.32; H3 0.06 -0.83 2.32; Mo(s) -1.37 0.06 0.02; Mo(s) 1.38 -0.04 0.04; H(l) -3.18 -0.91 2.83; H(l) -0.77 4.70 2.88; H(l) -1.79 -4.75 2.90"}, "notes": ["Some of the clean face's values are from a cell of another width."], "run_times": ["a search for a fragment's layers with the learned potential PET-MAD (226 atoms): 4,236 s on 16 vCPUs (AMD EPYC).", "anneals by molecular dynamics, and relaxations with a learned potential, and not DFT (142 atoms): 165 s on one shared H100.", "relaxations with a learned potential, and not DFT, 2 runs (142 to 145 atoms): 2 s each on one shared H100.", "rev-vdW-DF2 relaxation of a slab in our DFT code, 8 runs (142 to 145 atoms): 279 to 721 s each on 16 vCPUs (AMD EPYC, Intel Xeon).", "rev-vdW-DF2 single point on a slab in our DFT code, with a search for lower electronic states, 3 runs (142 to 145 atoms): 83 to 1,227 s each on 16 vCPUs (AMD EPYC, Intel Xeon).", "a search for a fragment's poses with the learned potential PET-MAD (103 atoms): 84 s on 16 vCPUs (AMD EPYC).", "a search for a fragment's poses among spectators with the learned potential PET-MAD (145 atoms): 335 s on 16 vCPUs (Intel Xeon).", "r²SCAN+rVV10 single point on a slab in our DFT code, with a search for lower electronic states, 2 runs (142 to 145 atoms): 296 to 430 s each on 16 vCPUs (AMD EPYC).", "optB88-vdW single point on a slab in our DFT code, with a search for lower electronic states, 2 runs (142 to 145 atoms): 107 to 168 s each on 16 vCPUs (AMD EPYC, Intel Xeon).", "RPBE single point on a slab in our DFT code, with a search for lower electronic states, 2 runs (142 to 145 atoms): 97 to 108 s each on 16 vCPUs (AMD EPYC).", "rev-vdW-DF2 force constants of an adsorbate by finite differences in our DFT code (145 atoms): 565 s on 16 vCPUs (AMD EPYC)."]}